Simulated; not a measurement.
{"formula": "Cr3NiP2", "space_group": "Pmc2_1", "property": "orbital make-up of the electronic states", "method": {"name": "r²SCAN, with Löwdin's projections of the states", "program": "our DFT code", "known_error": "In our tests on 61 crystals, our DFT code and VASP agreed within 0.05 eV on a centre and 1 point on a share nine times in ten, but another choice of orbitals often changes a share by 10 to 60% of itself, and typically moves a centre by 0.1 eV, or by 0.3 for an early metal's d and 0.7 for a metal's p."}, "notes": ["Our DFT code projects the states on free atoms' orbitals, made orthogonal by Löwdin's method, and our own script averages over energy, so counts and shares are approximate.", "A shell's centre is the mean energy of the middle 80% of its filled states, over all its element's atoms, and its marks are the means around their 10% and 90% points. Its count includes its share of the bonds, so a formally empty shell has one too.", "Energies are from the Fermi level, and states are counted down to −12 eV, or −17 for Cr 3d and P 3p. A shell may have gaps between its marks, so its centre is a mean and needn't be a level. Weight in a distant band can pull a mark far out, and the centre too.", "Densities of states are of both spins, and are converged to about 5%, except beside narrow peaks and in dips. Those at the Fermi level are averaged over about 0.1 eV, so beside a steep edge they take in its tail.", "The rest of the states lies in shells that aren't named, such as most elements' outer s, or in no orbital, as between the atoms. Most metals' empty p shells aren't projected on, so their neighbours' counts and shares take in part of that weight.", "The remaining notes are on the crystal's structure and ground state.", "r²SCAN puts the magnetic metals Cr, Fe and Co too low in energy beside many of their compounds, so one that has been made can seem unstable, most of all where that element is among its competing phases.", "r²SCAN can give a metal moments that are too large, or that the real one lacks, and can choose the wrong order.", "r²SCAN's large moments on Cr made several metals' volumes over 5% too large in our tests."], "caution": "The crystal's structure or ground state is in some doubt; see the notes after the results.", "structure": {"cell": {"a": 3.569, "b": 6.893, "c": 5.988}, "sites": [["Cr", "2a", 0, 0.0841, 0], ["Cr", "2a", 0, 0.3046, 0.3943], ["Cr", "2b", 0.5, 0.4225, 0.0663], ["Ni", "2b", 0.5, 0.1827, 0.6792], ["P", "2a", 0, 0.3798, 0.7699], ["P", "2b", 0.5, 0.1186, 0.2937]], "relaxed_in": "r²SCAN", "starting_structure": "a guess, made by putting other elements into another crystal's structure, and relaxing or resizing it with learned potentials"}, "values": {"filled_shells": {"Cr 3d": {"electrons_per_atom": 5.2, "centre_eV": -2.34, "lower_mark_eV": -5.7, "upper_mark_eV": -0.6}, "Ni 3d": {"electrons_per_atom": 8.8, "centre_eV": -2.74, "lower_mark_eV": -5.0, "upper_mark_eV": -1.2}, "P 3p": {"electrons_per_atom": 3.8, "centre_eV": -5.25, "lower_mark_eV": -7.1, "upper_mark_eV": -2.3}}, "states_at_the_fermi_level_per_eV_per_atom": 0.49, "mean_states_per_eV_per_atom_in_ranges_from_the_fermi_level": {"−1.5 to 0 eV": 0.87, "−0.3 to 0 eV": 0.47, "0 to 0.3 eV": 0.64, "0 to 1.5 eV": 0.64}, "shares_at_the_fermi_level_percent": {"Cr 3d": 71, "Ni 3d": 12, "P 3p": 10, "the rest": 7}, "states_at_the_fermi_level_per_eV_per_atom_of_its_element": {"Cr 3d": 0.69, "Ni 3d": 0.35, "P 3p": 0.15}}, "ground_state": {"method": "r²SCAN", "program": "our DFT code", "energy_above_hull_meV_per_atom": 34, "magnetic_order": "ferrimagnetic", "kind_of_order_is_decided_in_this_method": false}, "notes_on_the_results": {"notes": ["Within 1.5 eV of the Fermi level the density of states, per eV and atom and averaged over about 0.1 eV, is highest (1.36) at −1.30 eV. Within 1.5 eV of the Fermi level it is lowest (0.42) at +1.20 eV.", "The remaining notes are on the crystal's structure and ground state.", "The magnetic order is undecided, since the lowest states are too close to rank with confidence.", "A non-collinear magnetic order, of which none was calculated, is likely to be lower.", "In its magnetic order, a distortion shifts atoms by up to 0.03 Å, which is averaged out in the structure that is given."]}, "run_times": {"this_property": ["Our DFT code, r²SCAN single point with density of states (12 atoms, 300 k-points, 1,980-point k-mesh for the density of states, spin-polarised): 2.5 min on 16 vCPUs (AMD EPYC)."]}}